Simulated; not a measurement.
{"formula": "LaNbO4", "space_group": "I4_1/amd", "property": "band gap under pressure", "method": {"name": "r²SCAN, from cells of slightly less and more volume with the shape and atoms relaxed, at 0 K", "program": "dft", "known_error": "In our tests of r²SCAN on nine mostly stiff crystals without moments, the gap's dE/d ln V was on average 1.0 eV from the measured one and its dE/dP 7 meV per GPa, though a soft crystal's error per GPa can be many times that."}, "notes": ["The remaining notes are on the crystal's structure and ground state.", "In a wide-gap oxide of Ti, V, Nb, Ta, Mo or W, the gap in r²SCAN is typically 0 to 15% below the measured edge of absorption, by our tests."], "caution": "Some of these results are doubtful; see the notes after them.", "values": {"gap_slope_with_pressure_meV_per_GPa": 5.3, "gap_slope_with_log_volume_eV": -0.61, "least_direct_gap_slope_with_log_volume_eV": -1.94, "hydrostatic_bulk_modulus_GPa": 114}, "measured": ["Measured on LaNbO4 (C2/c): bulk modulus 111 GPa (high-pressure study to 3.3 GPa).", "Measured on LaNbO4 (C2/c): bulk modulus 111 GPa."], "structure": {"origin_choice": 2, "cell": {"a": 7.589, "c": 6.881}, "sites": [["La", "4a", 0, 0.75, 0.125], ["Nb", "4b", 0, 0.25, 0.375], ["O", "16h", 0, 0.0657, 0.1996]], "relaxed_in": "r²SCAN", "starting_structure": "a calculated one from the Alexandria database"}, "ground_state": {"method": "r²SCAN", "program": "dft", "energy_above_hull_meV_per_atom": 77, "band_gap_eV": 4.7, "magnetic_order": "none"}, "notes_on_the_results": {"notes": ["With 2% less and more volume (steps of 0.02 in ln V), and the shape and atoms relaxed, the pressure changes by +2.40 and −2.16 GPa, which is a bulk modulus of 114 GPa. Each 1% of volume changes a by 0.39% and c by 0.21%.", "The r²SCAN gap changes by +11 meV when squeezed and by −13 meV when stretched, so dE/d ln V is −0.61 eV and dE/dP is 5.3 meV per GPa.", "The least direct gap changes by +40 meV when squeezed and by −38 meV when stretched, so its dE/d ln V is −1.94 eV and its dE/dP is 17.0 meV per GPa.", "A slope of under 1 eV in the volume is within the method's error, so even its sign is unsure.", "The remaining notes are on the crystal's structure and ground state.", "The crystal lies 77 meV per atom above another structure of this formula, a measured one (COD 1525401) in space group C2/c."]}, "run_times": {"this_property": ["r²SCAN relaxation in a fixed cell, 5 runs (12 atoms, 192 k-points): from 5 s (1 step) to 10 s (3 steps) on 16 vCPUs (AMD EPYC), summing to 37 s.", "r²SCAN single point with band energies, 3 runs (12 atoms, 45 k-points, bands at 39 k-points): 12 s each on 4 vCPUs (AMD EPYC), summing to 36 s.", "Together these used 12 vCPU-minutes."]}}